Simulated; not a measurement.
{"formula": "Tl2CaCl3F", "space_group": "Immm", "property": "relaxed structure and formation energy", "method": {"name": "r²SCAN+rVV10", "program": "our DFT code"}, "notes": ["A learned potential took the relaxation's first steps, and DFT finished it. No distortion of lower symmetry was looked for, except any that an order of spins or orbitals brings, so the crystal may be unstable against one.", "The values with spin–orbit coupling rest on a further run, with no atom moved. All the others leave it out. In our tests on six compounds, our DFT code and VASP differed by 0.01 eV per atom on average in the coupling's effect on the formation energy.", "The hull is built from a list of measured and predicted phases of these elements, in the same method. Most of those were relaxed by a learned potential and then loosely by DFT, which in a few left the potential's cell as it was.", "Without spin–orbit coupling, which lowers free atoms of Tl, Pb, Bi and Po, the cohesive energy is too high.", "A label such as Cl1 counts that element's sites, in the structure's order.", "The formation energy is relative to hcp Tl, fcc Ca, Cl₂ molecules and F₂ molecules.", "Our list of phases has no other structure of this formula, so none was compared.", "Without spin–orbit coupling, the gap in r²SCAN+rVV10 of a halide of Tl or Pb is typically about 10% too narrow.", "With spin–orbit coupling a gap in r²SCAN+rVV10 is usually too narrow, so it needn't be nearer the real one than the gap without."], "structure": {"cell": {"a": 4.298, "b": 5.302, "c": 16.661}, "sites": [["Tl", "4i", 0, 0, 0.3507], ["Ca", "2a", 0, 0, 0], ["Cl", "2d", 0.5, 0, 0.5], ["Cl", "4i", 0, 0, 0.1662], ["F", "2b", 0, 0.5, 0.5]], "relaxed_in": "r²SCAN+rVV10", "before_relaxation": {"source": "a calculated one from the Alexandria database", "space_group": "Immm", "cell": {"a": 4.385, "b": 5.414, "c": 17.039}, "sites": [["Tl", "4i", 0, 0, 0.3495], ["Ca", "2a", 0, 0, 0], ["Cl", "2d", 0.5, 0, 0.5], ["Cl", "4i", 0, 0, 0.165], ["F", "2b", 0, 0.5, 0.5]]}}, "values": {"formation_energy_eV_per_atom": -2.153, "energy_above_hull_meV_per_atom": 82, "cohesive_energy_eV_per_atom": 3.83, "band_gap_eV": 3.43, "gap_is_direct": false, "least_direct_gap_eV": 3.48, "density_g_per_cm3": 5.02, "volume_Å3_per_atom": 27.12, "magnetic_order": "none", "formation_energy_with_spin_orbit_eV_per_atom": -2.099, "band_gap_with_spin_orbit_eV": 3.16, "least_direct_gap_with_spin_orbit_eV": 3.22, "dimensions_of_bonding": 3, "is_polar": false, "nearest_neighbours_Å": {"Ca–F": 2.15, "Ca–Cl": 2.65, "Tl–Cl": 3.07}, "neighbours": {"Tl": "7 Cl (1 at 3.07, 2 at 3.29 and 4 at 3.42 Å)", "Ca": "2 F at 2.15 Å (180° apart) and 4 Cl (2 at 2.65 and 2 at 2.77 Å) [CaF₂Cl₄ octahedron]", "Cl1": "2 Ca at 2.65 Å (180° apart) and 4 Tl at 3.29 Å", "Cl2": "1 Ca at 2.77 Å and 5 Tl (1 at 3.07 and 4 at 3.42 Å)", "F": "2 Ca at 2.15 Å (180° apart)"}, "shortest_distances_of_other_pairs_Å": {"Tl–F": 3.64}, "lowest_mixture_of_other_formulas": [{"formula": "TlCl", "space_group": "Pm-3m", "share_of_atoms": 0.571, "formation_energy_eV_per_atom": -1.214, "structure_is_from": "the Materials Project"}, {"formula": "CaClF", "space_group": "P4/nmm", "share_of_atoms": 0.429, "formation_energy_eV_per_atom": -3.595, "structure_is_from": "the Materials Project"}], "energy_above_that_mixture_meV_per_atom": 82}, "notes_on_the_results": {"notes": ["Through its 7 Cl, Tl shares faces with 2 Tl, edges with 7 Tl and 4 Ca, and corners with 6 Tl and 1 Ca. Through its 4 Cl and 2 F, Ca shares edges with 8 Tl, and corners with 2 Tl and 4 Ca (Ca–F/Cl–Ca 180°).", "No moments survive from a start with parallel spins.", "The band gap is indirect, from a point near k = (0, 0.51, 0) to the zone-boundary point k = (0.5, 0, 0.5). The least direct gap lies at the zone-boundary point k = (0.5, 0, 0.5). Here k is in the reciprocal axes of the conventional cell."], "on_the_method": {"known_error": "On compounds with a large volume per atom in our tests, it missed measured formation enthalpies by 0.06 eV per atom and volumes by 1.7% on average. Its competing phases and elements may have used any of our builds. Put on one zero, their energies agreed within 0.13 meV per atom in nine of ten, but about one magnetic run in fifty ended in another state."}}, "run_times": {"relaxation_and_ground_state": ["The learned potential PET-MAD, first guess at the structure, which DFT may not use (7 atoms): 12 s on 4 vCPUs (AMD EPYC).", "Our DFT code, r²SCAN+rVV10 single point, 2 runs (7 atoms): 6 s (36 k-points) and 10 s (64 k-points, spin-polarised) on 4 vCPUs (Intel Xeon).", "Our DFT code, r²SCAN+rVV10 relaxation (7 atoms, 64 k-points, 6 steps): 19 s on 4 vCPUs (Intel Xeon).", "Our DFT code, r²SCAN+rVV10 relaxation (7 atoms, 240 k-points, 3 steps): 10 s on 16 vCPUs (Intel Xeon).", "Our DFT code, r²SCAN+rVV10 single point with band energies, 2 runs (7 atoms, 64 k-points): 8 s (bands at 12 k-points) and 12 s (bands at 59 k-points) on 4 vCPUs (Intel Xeon).", "Our DFT code, r²SCAN+rVV10+SOC single point with band energies, 2 runs (7 atoms, 36 k-points): 3 s (bands at 10 k-points) and 13 s (with a search for the band edges over many further k-points) on 16 vCPUs.", "Together these used 11 vCPU-minutes."]}}